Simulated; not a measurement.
{"formula": "TlPbO2Br", "space_group": "P2_1/m", "property": "effective masses", "method": {"name": "r²SCAN+rVV10 without spin–orbit coupling or phonons, as the bare bands' conductivity masses, averaged over each edge's carriers at 300 K", "program": "The DFT code and BoltzTraP2 26.3.1", "known_error": "In our tests against HSE06 with spin–orbit coupling, r²SCAN's mean masses were 8% off for the electrons of 12 semiconductors and 13% off for the holes of nine, which were mostly too light."}, "notes": ["The layers lie in the bc plane.", "By the lengths of its bonds it only just counts as layered, so the mass within its layers needn't be that of separate sheets.", "A carrier's mass is the harmonic mean over directions.", "The distance to the next band is the least at one k-point, among the states within 0.1 eV of the edge.", "Spin–orbit coupling on its heavy atoms can change the masses markedly.", "Coordinates of k are in the reciprocal axes of the conventional cell.", "The remaining notes are on the crystal's structure and ground state.", "The gap in r²SCAN+rVV10 is typically 20 to 30% too narrow, by our tests."], "caution": "The crystal's structure or ground state is in some doubt; see the notes after the results.", "structure": {"cell": {"a": 6.376, "b": 4.119, "c": 8.141, "beta": 79.85}, "sites": [["Tl", "2e", 0.1312, 0.25, 0.114], ["Pb", "2e", 0.2053, 0.25, 0.5817], ["Br", "2e", 0.5233, 0.25, 0.1816], ["O", "2e", 0.0179, 0.25, 0.8718], ["O", "2e", 0.981, 0.25, 0.3805]], "relaxed_in": "r²SCAN+rVV10", "starting_structure": "a calculated one from the Alexandria database"}, "values": {"electron_mass_mₑ": 1.5, "electron_masses_by_direction_mₑ": {"at 3° from a": 1.1, "along b": 1.4, "at 3° from the normal to the ab plane": 3.0}, "electron_mass_within_layers_mₑ": 1.9, "electron_density_of_states_mass_mₑ": 1.7, "effective_density_of_conduction_states_at_300_K_per_cm3": 5.6e+19, "conduction_bottom_at": "Γ", "distance_to_the_next_conduction_band_eV": 0.82, "hole_mass_mₑ": 2.2, "hole_masses_by_direction_mₑ": {"at 10° from [101]": 1.2, "along b": 2.3, "at 24° from the normal to the bc plane": 11}, "hole_mass_within_layers_mₑ": 1.7, "hole_density_of_states_mass_mₑ": 3.0, "effective_density_of_valence_states_at_300_K_per_cm3": 1.3e+20, "valence_top_at": "zone-boundary point k = (0.5, 0, 0.5)", "distance_to_the_next_valence_band_eV": 0.44}, "ground_state": {"method": "r²SCAN+rVV10", "program": "dft", "energy_above_hull_meV_per_atom": 41, "magnetic_order": "none"}, "notes_on_the_results": {"notes": ["The remaining notes are on the crystal's structure and ground state.", "The crystal's relaxation moved far from the starting structure."]}, "run_times": {"this_property": ["r²SCAN+rVV10 single point with band energies, 5 runs (10 atoms, 48 k-points): from 6 s (bands at 72 k-points) to 11 s (bands at 320 k-points) on 16 vCPUs (Intel Xeon), summing to 44 s.", "BoltzTraP2, band interpolation and Boltzmann transport (10 atoms, 3 bands, 584 irreducible k-points): 5 s on 4 vCPUs (Intel Xeon).", "Together these used 12 vCPU-minutes."]}}